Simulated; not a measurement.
{"formula": "Pd8Au2Se", "space_group": "Imm2", "property": "plasma frequency and Fermi velocity", "method": {"name": "r²SCAN", "program": "The DFT code and BoltzTraP2 26.3.1", "known_error": "In our tests on 28 metals, its plasma frequencies missed the measured ones by 13% in the median and were mostly too high, most of all in the magnets Fe and FeSn, at 1.7 and 2.6 times the measured."}, "notes": ["BoltzTraP2 interpolated the bands from 484 irreducible k-points. The sums over the Fermi surface are at 300 K, without spin–orbit coupling. The plasma frequency is Drude's, unscreened. All electrons are taken to have one mean free path λ, which isn't calculated. Correlations that make electrons heavier are left out."], "values": {"plasma_frequency_eV": 3.07, "rms_fermi_velocity_1e5_m_per_s": 3.54, "resistivity_times_mean_free_path_1e-16_ohm_m2": 20.1, "lowest_plasma_frequency_eV": 2.55, "highest_plasma_frequency_eV": 3.3, "resistivity_times_mean_free_path_along_best_axis_1e-16_ohm_m2": 17.3, "resistivity_times_mean_free_path_along_worst_axis_1e-16_ohm_m2": 24.5}, "structure": {"cell": {"a": 5.68, "b": 13.319, "c": 4.702}, "sites": [["Pd", "4c", 0.2584, 0, 0], ["Pd", "4d", 0, 0.1853, 0.0295], ["Pd", "8e", 0.2435, 0.3648, 0.0339], ["Au", "4d", 0, 0.3159, 0.5322], ["Se", "2a", 0, 0, 0.41]], "relaxed_in": "r²SCAN", "starting_structure": "a calculated one from the Alexandria database"}, "ground_state": {"method": "r²SCAN", "program": "dft", "energy_above_hull_meV_per_atom": 42, "magnetic_order": "none"}, "notes_on_the_results": {"notes": ["The plasma frequency is 3.30 eV along a, 3.29 along b and 2.55 along c, with a root mean square of 3.07. On their own k-mesh, these sums have 0.46 states per eV and atom at the Fermi level.", "The resistivity times λ is 17.3 × 10⁻¹⁶ Ω m² along a, 19.7 along b and 24.5 along c, with a harmonic mean of 20.1."]}, "run_times": {"this_property": ["r²SCAN single point with band energies, 5 runs (11 atoms, 240 k-points): from 19 s (bands at 79 k-points) to 49 s (bands at 320 k-points) on 16 vCPUs, summing to 2.5 min.", "BoltzTraP2, band interpolation and Boltzmann transport, 3 runs (11 atoms, 8 bands): from 4 s (79 irreducible k-points) to 7 s (484 irreducible k-points) on 4 vCPUs (AMD EPYC), summing to 15 s.", "Together these used 41 vCPU-minutes."]}}